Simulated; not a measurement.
{"formula": "Na2PaPuSe4", "space_group": "P2/m", "property": "orbital make-up of the electronic states", "method": {"name": "r²SCAN+rVV10, with Löwdin's projections of the states", "program": "our DFT code", "known_error": "In our tests on 61 crystals, our DFT code and VASP agreed within 0.05 eV on a centre and 1 point on a share nine times in ten, but another choice of orbitals often changes a share by 10 to 60% of itself, and typically moves a centre by 0.1 eV, or by 0.3 for an early metal's d and 0.7 for a metal's p."}, "notes": ["Our DFT code projects the states on free atoms' orbitals, made orthogonal by Löwdin's method, and our own script averages over energy, so counts and shares are approximate.", "A shell's centre is the mean energy of the middle 80% of its filled states, over all its element's atoms, and its marks are the means around their 10% and 90% points. Its count includes its share of the bonds, so a formally empty shell has one too.", "Energies are from the Fermi level, and states are counted down to −12 eV, or −17 for Pa 6d, Pu 6d and Se 4p. A shell may have gaps between its marks, so its centre is a mean and needn't be a level. Weight in a distant band can pull a mark far out, and the centre too.", "In reality the 5f states of Pa and Pu are much changed by spin–orbit coupling and by correlation, which are left out, so their figures are only a rough guide.", "Densities of states are of both spins, and are converged to about 5%, except beside narrow peaks and in dips. Those at the Fermi level are averaged over about 0.1 eV, so beside a steep edge they take in its tail.", "The rest of the states lies in shells that aren't named, such as most elements' outer s, or in no orbital, as between the atoms. Most metals' empty p shells aren't projected on, so their neighbours' counts and shares take in part of that weight.", "The d shells of Pa and Pu are wide enough to take in part of the neighbours' states, so their weight in the filled states and at the Fermi level can be too high.", "These states are calculated without spin–orbit coupling, which would split Se 4p.", "The remaining notes are on the crystal's structure and ground state.", "Few compounds of Pa have been made, so a missing competing phase is likelier than usual.", "A partly filled 5f shell has several states in r²SCAN, and a calculation can end in one that is up to 0.1 eV per atom above the lowest, with another gap and another ranking of the magnetic orders.", "The ground state's moments on protactinium and plutonium are the spins alone, without the orbital moments that spin–orbit coupling brings. The real moments on protactinium and plutonium, and their order, may be quite different, or they may vanish.", "r²SCAN puts the filled 5f levels of protactinium and plutonium too high and the empty ones too low, which can close a gap, and then makes its magnetic order unreliable.", "r²SCAN+rVV10 can give a metal moments that are too large, or that the real one lacks, and can choose the wrong order."], "caution": "The crystal's structure or ground state is in some doubt; see the notes after the results.", "values": {"filled_shells": {"Pa 6d": {"electrons_per_atom": 2.4, "centre_eV": null, "lower_mark_eV": null, "upper_mark_eV": -1.6}, "Pa 5f": {"electrons_per_atom": 1.9, "centre_eV": -1.07, "lower_mark_eV": -3.5, "upper_mark_eV": -0.1}, "Pu 6d": {"electrons_per_atom": 2.0, "centre_eV": null, "lower_mark_eV": null, "upper_mark_eV": -2.2}, "Pu 5f": {"electrons_per_atom": 5.5, "centre_eV": -0.97, "lower_mark_eV": -2.2, "upper_mark_eV": -0.3}, "Se 4p": {"electrons_per_atom": 4.6, "centre_eV": -3.65, "lower_mark_eV": -4.9, "upper_mark_eV": -2.8}}, "states_at_the_fermi_level_per_eV_per_atom": 0.41, "mean_states_per_eV_per_atom_in_ranges_from_the_fermi_level": {"−1.5 to 0 eV": 0.54, "−0.3 to 0 eV": 0.67, "0 to 0.3 eV": 0.58, "0 to 1.5 eV": 1.06}, "shares_at_the_fermi_level_percent": {"Pu 5f": 40, "Pa 5f": 36, "Pa 6d": 11, "Pu 6d": 5, "Se 4p": 4, "the rest": 3}, "states_at_the_fermi_level_per_eV_per_atom_of_its_element": {"Pa 6d": 0.36, "Pa 5f": 1.18, "Pu 6d": 0.18, "Pu 5f": 1.3, "Se 4p": 0.036}}, "structure": {"cell": {"a": 7.23, "b": 4.156, "c": 7.342, "beta": 108.96}, "sites": [["Na", "1a", 0, 0, 0], ["Na", "1e", 0.5, 0.5, 0], ["Pa", "1f", 0, 0.5, 0.5], ["Pu", "1g", 0.5, 0, 0.5], ["Se", "2m", 0.2414, 0, 0.7396], ["Se", "2n", 0.2467, 0.5, 0.2593]], "relaxed_in": "r²SCAN+rVV10", "starting_structure": "a calculated one from the Alexandria database"}, "ground_state": {"method": "r²SCAN+rVV10", "program": "our DFT code", "energy_above_hull_meV_per_atom": 24, "magnetic_order": "ferromagnetic", "kind_of_order_is_decided_in_this_method": false}, "notes_on_the_results": {"notes": ["Part of Pa 6d lies far down, among the s bands, which pull its lower mark down to −13.1 eV, and can pull its centre too, which comes out at −4.88 eV, so neither is given as a value.", "Part of Pu 6d lies far down, among the s bands, which pull its lower mark down to −13.6 eV, and can pull its centre too, which comes out at −5.22 eV, so neither is given as a value.", "Within 1.5 eV of the Fermi level the density of states, per eV and atom and averaged over about 0.1 eV, is highest (2.25) at +1.45 eV. Within 1.5 eV of the Fermi level it is lowest (0.12) at −0.80 eV.", "The remaining notes are on the crystal's structure and ground state.", "The magnetic order is undecided, since the lowest states are too close to rank with confidence."]}, "run_times": {"this_property": ["Our DFT code, r²SCAN+rVV10 single point with density of states (8 atoms, 225 k-points, 1,600-point k-mesh for the density of states, spin-polarised): 3.3 min on 16 vCPUs (Intel Xeon)."]}}